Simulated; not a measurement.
{"formula": "Zn2Co3O8", "space_group": "P-1", "property": "orbital make-up of the electronic states", "method": {"name": "r²SCAN+U (U = 2.3 eV on Co), with Löwdin's projections of the states", "program": "our DFT code", "known_error": "In our tests on eleven compounds of Cr to Ni, VASP's U, which acts on other orbitals than our DFT code's, gave the d states 1 to 9 points more of the valence edge, in one made the lowest empty state another band's, and moved the d states' centre up by up to 0.4 eV and the anion's p down by up to 0.6 in the five where those were compared, while another choice of orbitals often changes a share by 10 to 60% of itself."}, "notes": ["Our DFT code projects the states on free atoms' orbitals, made orthogonal by Löwdin's method, and our own script averages over energy, so counts and shares are approximate.", "A shell's centre is the mean energy of the middle 80% of its filled states, over all its element's atoms, and its marks are the means around their 10% and 90% points. Its count includes its share of the bonds, so a formally empty shell has one too.", "What a shell has below the lowest energy that is counted, as in the 2s bands of N, O and F, is left out, so its count can be short.", "In our tests against measurement (in arXiv:1505.05245 and arXiv:2007.11150), r²SCAN put the d states of Zn and Cd 1.6 to 3.2 eV too high.", "Energies are from the valence-band top, and states are counted down to −12 eV, or −17 for Zn 3d. A shell may have gaps between its marks, so its centre is a mean and needn't be a level. Weight in a distant band can pull a mark far out, and the centre too.", "The U lowers the filled states of the shell that it acts on and raises the empty ones, so these figures depend on its size.", "The shares of the highest filled and the lowest empty state are means over any states that are degenerate with them. Those within 0.3 eV can differ, since a flatter band nearby can outweigh that state.", "The rest of the states lies in shells that aren't named, such as most elements' outer s, or in no orbital, as between the atoms. Most metals' empty p shells aren't projected on, so their neighbours' counts and shares take in part of that weight.", "The remaining notes are on the crystal's structure and ground state.", "In our tests on oxides, the gap in r²SCAN with a U missed measured ones by 0.5 eV on average, and was about as often too wide as too narrow.", "r²SCAN+U can choose the wrong magnetic order, or give one to a crystal that really has none.", "With a U, an order of the d orbitals can distort a crystal far more than it really does."], "caution": "The crystal's structure or ground state is in some doubt; see the notes after the results.", "structure": {"cell": {"a": 4.837, "b": 5.535, "c": 5.595, "alpha": 60.89, "beta": 89.37, "gamma": 78}, "sites": [["Zn", "2i", 0.1163, 0.5798, 0.705], ["Co", "1a", 0, 0, 0], ["Co", "2i", 0.4946, 0.999, 0.2539], ["O", "2i", 0.1271, 0.2226, 0.6646], ["O", "2i", 0.1298, 0.2249, 0.1171], ["O", "2i", 0.3814, 0.797, 0.0938], ["O", "2i", 0.4095, 0.7898, 0.5938]], "relaxed_in": "r²SCAN+U (U = 2.3 eV on Co)", "starting_structure": "a calculated one from the Materials Project"}, "values": {"filled_shells": {"Zn 3d": {"electrons_per_atom": 9.9, "centre_eV": -4.73, "lower_mark_eV": -6.0, "upper_mark_eV": -2.8}, "Co 3d": {"electrons_per_atom": 6.9, "centre_eV": -3.55, "lower_mark_eV": -6.3, "upper_mark_eV": -1.0}, "O 2p": {"electrons_per_atom": 5.0, "centre_eV": -3.36, "lower_mark_eV": -6.3, "upper_mark_eV": -0.8}}, "shares_within_0.3_eV_of_the_valence_band_top_percent": {"O 2p": 76, "Co 3d": 14, "Zn 3d": 9, "the rest": 1}, "shares_within_0.3_eV_of_the_conduction_band_bottom_percent": {"Co 3d": 70, "O 2p": 27, "Zn 3d": 1, "the rest": 3}, "shares_of_the_highest_filled_state_percent": {"O 2p": 75, "Co 3d": 14, "Zn 3d": 10, "the rest": 1}, "shares_of_the_lowest_empty_state_percent": {"Co 3d": 68, "O 2p": 27, "Zn 3d": 1, "the rest": 4}}, "ground_state": {"method": "r²SCAN+U", "program": "our DFT code", "energy_above_hull_meV_per_atom": 148, "magnetic_order": "antiferromagnetic"}, "notes_on_the_results": {"notes": ["The remaining notes are on the crystal's structure and ground state.", "The crystal's relaxation began in space group C2/m with 13 atoms in the primitive cell, and didn't keep that symmetry.", "Another structure of this formula, one from the Materials Project in space group P6_3mc, lies 35 meV per atom below the crystal.", "The electrons with a U may settle in several states, and this is the lowest that a search found in this cell."]}, "run_times": {"this_property": ["Our DFT code, r²SCAN+U single point with density of states (26 atoms, 80 k-points, 792-point k-mesh for the density of states, spin-polarised): 3.3 min on 16 vCPUs (AMD EPYC)."]}}